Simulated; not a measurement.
{"formula": "Nb2Mn4Zn3C3", "space_group": "C2/c", "property": "Bader charges", "method": {"name": "r²SCAN, with Bader's analysis of the density", "program": "our DFT code", "known_error": "In our tests on over 100 crystals, our DFT code's and VASP's mean charges of an element differed by 0.01 e in the median, and by about 0.3 e at most, in perchlorates, where our DFT code's match a calculation with all the electrons."}, "notes": ["A Bader charge is not an oxidation state: in a salt it's usually smaller, and in an alloy it also counts how the atoms share the space.", "Our own script averages the atoms' charges, and gives any maximum of the density on a bond between two like atoms of a non-metal or metalloid to those atoms.", "Electrons between the atoms, as in an electride, count as an atom's unless the density has a maximum there.", "The remaining notes are on the crystal's structure and ground state.", "r²SCAN can give a metal moments that are too large, or that the real one lacks, and can choose the wrong order."], "values": {"mean_charges_e": {"Nb": 1.39, "Mn": 0.74, "Zn": -0.37, "C": -1.54}, "mean_basin_volumes_Å3": {"Nb": 14.3, "Mn": 10.2, "Zn": 15.1, "C": 10.0}}, "structure": {"cell": {"a": 8.871, "b": 5.103, "c": 13.094, "beta": 102.99}, "sites": [["Nb", "8f", 0.0462, 0.0817, 0.8924], ["Mn", "8f", 0.1104, 0.4127, 0.0803], ["Mn", "8f", 0.2246, 0.4188, 0.4195], ["Zn", "4e", 0, 0.441, 0.25], ["Zn", "8f", 0.2382, 0.1542, 0.2506], ["C", "4c", 0.25, 0.25, 0], ["C", "8f", 0.0828, 0.2481, 0.5002]], "relaxed_in": "r²SCAN", "starting_structure": "a calculated one from the Open Quantum Materials Database"}, "ground_state": {"method": "r²SCAN", "program": "our DFT code", "energy_above_hull_meV_per_atom": 50, "magnetic_order": "antiferromagnetic"}, "run_times": {"this_property": ["Our DFT code, r²SCAN single point with Bader charges (24 atoms, 300 k-points, spin-polarised): 3.7 min on 16 vCPUs (Intel Xeon)."]}}